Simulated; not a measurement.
{"formula": "NaSc(SeO3)2", "space_group": "Pnma", "property": "relaxed structure and ground state", "method": {"name": "optB86b-vdW", "program": "VASP 6.6.1", "in_general": "The crystal is relaxed with density functional theory in VASP, a plane-wave PAW code, using optB86b-vdW, a nonlocal van der Waals functional, with spin. DFT starts from a learned potential's guess (PET-MAD or PET-OMat) where that lies near the starting structure, and from the starting structure too where the guess goes far. A few collinear magnetic orders are tried wherever a moment survives, and the relaxation keeps the starting symmetry unless such an order lowers it. All this is at 0 K, for perfectly ordered crystals, without zero-point energy, spin–orbit coupling or a Hubbard U. VASP gives the energies, forces and stresses, and our own optimiser moves the atoms and the cell, with the stress corrected for the finite cutoff."}, "values": {"volume_Å3_per_atom": 14.31, "density_g_per_cm3": 3.74, "formation_energy_eV_per_atom": -1.837, "band_gap_eV": 3.78, "least_direct_gap_eV": 3.82, "magnetic_order": "none"}, "structure": {"cell": {"a": 12.671, "b": 5.532, "c": 8.166}, "sites": [["Na", "4c", 0.111, 0.25, 0.0105], ["Sc", "4c", 0.4024, 0.25, 0.2027], ["Se", "4c", 0.2063, 0.25, 0.4972], ["Se", "4c", 0.426, 0.25, 0.7829], ["O", "4c", 0.3371, 0.25, 0.4395], ["O", "4c", 0.4772, 0.25, 0.9779], ["O", "8d", 0.0061, 0.5113, 0.1957], ["O", "8d", 0.211, 0.0059, 0.629]], "relaxed_in": "optB86b-vdW", "starting_structure": "a measured one from the Crystallography Open Database", "before_relaxation": {"space_group": "Pnma", "cell": {"a": 12.807, "b": 5.465, "c": 8.141}, "sites": [["Na", "4c", 0.1139, 0.25, 0.0119], ["Sc", "4c", 0.4001, 0.25, 0.1999], ["Se", "4c", 0.2076, 0.25, 0.4948], ["Se", "4c", 0.4312, 0.25, 0.7818], ["O", "4c", 0.3338, 0.25, 0.4359], ["O", "4c", 0.4751, 0.25, 0.9762], ["O", "8d", 0.0029, 0.5123, 0.1993], ["O", "8d", 0.2102, 0.0089, 0.6233]]}}, "measured": ["Measured at 298 K: a = 12.807 Å, b = 5.465 Å and c = 8.141 Å (Song and Ok, Inorganic Chemistry, 2015; COD 4342919). The relaxed volume is 0.5% larger. In the measured cell, the relaxed fractional coordinates put every atom within 0.07 Å of its measured place."], "notes_on_the_results": {"notes": ["Relaxed NaSc(SeO₃)₂: space group Pnma, 40 atoms in the primitive cell, 14.31 Å³ per atom, 3.74 g/cm³", "Neighbours: Na has 8 O at 2.48 to 2.90 Å. Sc has 6 O at 2.07 to 2.12 Å [ScO₆ octahedron, angles 83 to 94°]. Se1 and Se2 have 3 O at 1.72 to 1.73 Å [SeO₃ trigonal pyramid]. O1 has 1 Se at 1.72 Å, 1 Sc at 2.10 Å (Se–O–Sc 129°) and 2 Na at 2.90 Å. O2 has 1 Se at 1.72 Å and 1 Sc at 2.07 Å (Se–O–Sc 131°). O3 has 1 Se at 1.73 Å, 1 Sc at 2.12 Å (Se–O–Sc 132°) and 2 Na at 2.48 and 2.60 Å. O4 has 1 Se at 1.73 Å, 1 Sc at 2.11 Å (Se–O–Sc 133°) and 1 Na at 2.83 Å. The shortest Na–Sc distance is 3.53 Å and Na–Na 3.95 Å.", "Formation energy: −1.837 eV per atom, from bcc Na (space group Im-3m), hcp Sc (space group P6_3/mmc), trigonal Se (space group P3_121) and O₂ molecules.", "Magnetism: no moments survive from a start with parallel spins.", "Band gap (optB86b-vdW): 3.78 eV, indirect, from Γ to a point near k = (0, 0.06, 0.4). The least direct gap is 3.82 eV, at a point near k = (0, 0.17, 0). Here k is in the reciprocal axes of the conventional cell."]}, "run_times": {"this_calculation": ["The learned potential PET-MAD, first guess at the structure, which DFT may not use (40 atoms): 17 s on 4 vCPUs (AMD EPYC).", "VASP, optB86b-vdW single point, 2 runs (40 atoms): 3.1 min (12 k-points, spin-polarised, light settings) and 3.3 min (36 k-points) on 32 vCPUs (Intel Xeon).", "The learned potential PET-OMat, finite-difference Hessian to precondition DFT's relaxation (40 atoms): 10 s on 4 vCPUs (Intel Xeon).", "VASP, optB86b-vdW relaxation (40 atoms, 12 k-points, 4 steps): 7.0 min on 32 vCPUs (Intel Xeon).", "VASP, optB86b-vdW single point with band energies (40 atoms, 16 k-points, bands at 103 k-points): 19 min on 32 vCPUs (Intel Xeon).", "Together these used 17 vCPU-hours."]}}